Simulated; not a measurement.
{"series": "BH3* → BH2* + H* on Ir(111)", "what_changes": "the layer that covers the face", "about": "These values are gathered from the members' own records, and the series may have further members that aren't given here. A pair of members is compared in the methods that have both. The methods disagree on it if two put it in opposite orders, each by more than any stated margin, and it's otherwise too close to tell if one is within that margin. Signs are counted likewise. A percentage is null where the mean size is within the margin. Agreement between methods doesn't show that they're right.", "quantities": [{"quantity": "the top above the free molecule, in eV", "methods_and_checks": ["Plane-wave PAW DFT. rev-vdW-DF2 made the structures and vibrations, from starts that learned potentials proposed, and r²SCAN+rVV10, optB88-vdW and RPBE are single points on those structures. optB88-vdW is close kin to rev-vdW-DF2, so their agreement shows little. RPBE has no dispersion, so it binds large fragments too weakly, to the slab and to each other. A star marks what is adsorbed. Energies are electronic, with no zero-point energy unless they say so. PET-MAD ran with D3 dispersion. A covered cell keeps its whole layer, and no barrier to getting through that is counted. Against 15 barriers of small molecules on Ru, Rh, Ir and NiAl, derived from measurements (three are those of functionals that match molecular beams, one of them RPBE), the mean absolute error was 0.41 eV (46% of the mean size) in rev-vdW-DF2, 0.50 (55%) in r²SCAN+rVV10, 0.35 (39%) in optB88-vdW and 0.16 (18%) in RPBE. On average rev-vdW-DF2 put the 7 from the gas 0.56 eV (77%) too low, the 5 splittings on the surface 0.29 eV (31%) too low and the 3 recombinations 0.28 eV (22%) too high. In rev-vdW-DF2, 29 differences between them of over 0.2 eV (0.87 on average) were 58% off, and 86% had the right sign. So rev-vdW-DF2 missed our pass mark (0.2 eV and 25%, with differences under 50% off and 85% right in sign). RPBE met it. Trends between faces are barely tested. No measured case had a halogen, a precursor or a large ligand, or was on Mo or a silicide. That check is of clean faces. Among spectators only two values were checked, water's binding among O on Ru and CO's barrier to burning among O on Rh (with 0.44 of a layer, against the measured 0.5), and the mean absolute error was 0.18 eV (20% of the mean size) in rev-vdW-DF2, 0.33 (37%) in r²SCAN+rVV10, 0.18 (21%) in optB88-vdW and 0.27 (30%) in RPBE. These are too few for a pass."], "members": [{"member": "none", "note": "The saddle's mode hardly changes the reacting B–H distance, so it's mainly another motion, such as a turn, a slide or an approach to the slab.", "rev-vdW-DF2": -2.77, "r²SCAN+rVV10": -3.19, "optB88-vdW": -2.49, "RPBE": -2.15}, {"member": "acac*, 3 in the cell, or 1.9 a nm² (acac is acetylacetonate, C5H7O2)", "note": "The saddle's mode hardly changes the reacting B–H distance, so it's mainly another motion, such as a turn, a slide or an approach to the slab. Its own record lists doubts.", "rev-vdW-DF2": -2.62, "r²SCAN+rVV10": -2.99, "optB88-vdW": -2.37, "RPBE": -2.04}, {"member": "hfac*, 3 in the cell, or 1.9 a nm² (hfac is hexafluoroacetylacetonate, C5HO2F6)", "note": "In DFT a rough band between a minimum of the reactants and one of the products showed no saddle above both, so the top is the highest minimum on it. Its own record lists doubts.", "rev-vdW-DF2": -2.5, "r²SCAN+rVV10": -2.93, "optB88-vdW": -2.21, "RPBE": -1.67}, {"member": "Me-amd*, 4 in the cell, or 2.5 a nm² (Me-amd is N,N'-dimethylacetamidinate, C4H9N2)", "note": "In DFT a rough band between a minimum of the reactants and one of the products showed no saddle above both, so the top is the highest minimum on it. Its own record lists doubts.", "rev-vdW-DF2": -2.63, "r²SCAN+rVV10": -2.99, "optB88-vdW": -2.37, "RPBE": -2.02}, {"member": "acac*, 5 in the cell, or 3.1 a nm² (acac is acetylacetonate, C5H7O2)", "note": "In DFT a rough band between a minimum of the reactants and one of the products showed no saddle above both, so the top is the highest minimum on it. Its own record lists doubts. ", "rev-vdW-DF2": -2.34, "r²SCAN+rVV10": -2.71, "optB88-vdW": -2.06, "RPBE": -1.6}, {"member": "Cl*, 8 in the cell, or 7.8 a nm²", "note": "The saddle's mode hardly changes the reacting B–H distance, so it's mainly another motion, such as a turn, a slide or an approach to the slab. Its own record lists doubts.", "rev-vdW-DF2": -1.73, "r²SCAN+rVV10": -1.92, "optB88-vdW": -1.53, "RPBE": -0.93}, {"member": "F*, 8 in the cell, or 7.8 a nm²", "note": "In DFT a rough band between a minimum of the reactants and one of the products showed no saddle above both, so the top is the highest minimum on it. Its own record lists doubts.", "rev-vdW-DF2": -2.6, "r²SCAN+rVV10": -3.04, "optB88-vdW": -2.31, "RPBE": -1.91}, {"member": "B*, 22 in the cell, or 21.3 a nm²", "note": "Its own record lists doubts. ", "rev-vdW-DF2": -2.04, "r²SCAN+rVV10": -2.21, "optB88-vdW": -1.79, "RPBE": -1.59}], "agreement": {"margin": 0.05, "all methods but RPBE": {"on_each_member's_sign": {"agree": 8, "disagree": 0}, "on_each_pair's_order": {"agree": 25, "disagree": 0, "too_close_to_tell": 3}}, "all methods": {"on_each_member's_sign": {"agree": 8, "disagree": 0}, "on_each_pair's_order": {"agree": 24, "disagree": 0, "too_close_to_tell": 4}}, "r²SCAN+rVV10 against rev-vdW-DF2": {"on_each_member's_sign": {"agree": 8, "disagree": 0}, "on_each_pair's_order": {"agree": 25, "disagree": 0, "too_close_to_tell": 3}, "mean_difference": -0.344, "mean_absolute_difference_as_percent_of_the_mean_size": 14.3, "mean_absolute_difference_in_changes_between_members_as_percent_of_their_mean_size": 29.3}, "optB88-vdW against rev-vdW-DF2": {"on_each_member's_sign": {"agree": 8, "disagree": 0}, "on_each_pair's_order": {"agree": 25, "disagree": 0, "too_close_to_tell": 3}, "mean_difference": 0.262, "mean_absolute_difference_as_percent_of_the_mean_size": 10.9, "mean_absolute_difference_in_changes_between_members_as_percent_of_their_mean_size": 8.4}, "RPBE against rev-vdW-DF2": {"on_each_member's_sign": {"agree": 8, "disagree": 0}, "on_each_pair's_order": {"agree": 24, "disagree": 0, "too_close_to_tell": 4}, "mean_difference": 0.665, "mean_absolute_difference_as_percent_of_the_mean_size": 27.7, "mean_absolute_difference_in_changes_between_members_as_percent_of_their_mean_size": 37.8}}}]}